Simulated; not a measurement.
{"material": "amorphous SiO₂/largely crystalline HfO₂ with an oxide layer of 75% Pm and 25% Lu", "family": "dipole layers between amorphous silica and largely crystalline hafnia", "design": {"dopant": "Pm", "codopant": "Lu", "share": 25}, "added_cations_1e14_per_cm2": {"Lu": 1.81, "Pm": 5.44}, "method": "Learned potentials made this structure. NEP89 quenched the two films, and PET-MAD relaxed them, and then, with every mass set to 25 u, melted the middle of the stack at 5000 K, held it at 3200 K for 4.5 ps, cooled it to 1400 K in 9 ps and then to 100 K, and relaxed it. r²SCAN in our DFT code at 500 eV (PAW, Γ point, dipole correction) then relaxed it for up to 12 steps, towards 0.12 eV/Å. Atoms tagged 0 stayed where the potentials put them, and those tagged 2 moved as one body. The undoped stacks' and crystalline oxides' values were calculated beforehand in our DFT code, with the same PAW files. A threshold shift is the vacuum step of a blank, which is the same stack with a layer of HfO₂, less this stack's. The learned potential is poor for open 4f shells, so it melted La in place of Pm, and only the DFT relaxation tells the two apart. There Pm is trivalent, with its 4f electrons held in the core, so their levels are left out of the gap.", "check_against_measurements": "This method missed its check: for six elements, differences between mean shifts were 0.32 V off, where 0.25 was allowed and predicting no change gives 0.44. That supports a large change's direction, and not its size. The other quantities are unchecked. No measured shift was compared for Lu. No measured shift was compared for Pm.", "limits": "There is no silicon channel, gate metal or fixed charge, and the layer was put at the interface by hand. The potentials have no explicit long-range electrostatics. PET-MAD's energies favour large dipoles more than r²SCAN's do, so it probably exaggerates differences between layers. The slab's free faces can set its gap. The melt's height is fixed by an assumed volume for each oxide, which the added thickness mostly repeats.", "note": "This is one small glass. Its step scatters from glass to glass by 0.6 to 1.2 V, depending on the layer, so only the mean of many is a prediction. A state's shares are as our DFT code divides it among the atoms, and another division would give other shares.", "caution": "Some of these results are doubtful; see the notes after them.", "zero_of_the_shifts": "The blank only adds HfO₂ to HfO₂, which should shift nothing, yet its vacuum step lies 0.26 ± 0.05 V from that of the stack with no layer, for an unknown cause. So the zero of these shifts is unsure by about that much, and those from the blank were mostly more negative than the measured ones.", "threshold_shift_of_all_cells_V": {"mean": -0.465, "standard_error": 0.071, "cells": 128, "mean_from_the_stack_with_no_layer": -0.201}, "r2SCAN": {"vacuum_step_hafnia_less_silica_eV": -2.389, "slab_gap_eV": 3.431, "highest_filled_state_shares": {"Si": 0.02, "O": 0.95, "Hf": 0.0, "Pm": 0.02, "Lu": 0.0}, "lowest_empty_state_shares": {"Si": 0.0, "O": 0.4, "Hf": 0.6, "Pm": 0.0, "Lu": 0.0}, "threshold_shift_V": 0.773, "largest_force_left_eV_per_angstrom": 0.12, "dopants": {"Lu": {"effective_coordination_number": 5.2, "oxygen_bond_angstrom": 2.21, "share_of_its_oxygens_on_Si": 0.3, "share_of_its_oxygens_on_Hf": 0.6}, "Pm": {"effective_coordination_number": 5.05, "oxygen_bond_angstrom": 2.35, "share_of_its_oxygens_on_Si": 0.52, "share_of_its_oxygens_on_Hf": 0.48}}, "Si_O_Si_bridges": 41, "oxygens_on_one_Si": 14, "O_O_bonds": 0}, "structure_from_the_learned_potentials": {"cell_angstrom": [10.5, 10.5, 29.0], "elements": "Si O Si O O O O O O Si O O O O Si Si O Si O Si O O O O Si O Si Si O O Si O O Si Si Si O O O Si O Si O O O Si Si Si Si O O O O O O O O O O O Si Si O O Si O O Si O O O O Hf O O O O O O O O O O O Hf Hf Hf O Hf O O O O O Hf Hf O O Hf O Hf O O O Hf O O O O Hf Hf O O Hf O O O O Hf Hf O O Hf Hf O O Hf O O Hf O O O Hf Hf O O O Hf O Hf O Hf O Pm Pm Pm O O O Pm O O Pm Lu O O O O O Pm Lu O O", "tags": "11101010110010101110000110000110000010011010110111100110111000100001110011112122211211121222111221212222121122212221211121121112211112211221222211111111111111111111", "positions_angstrom": [[6.572, 9.126, 10.766], [10.12, 1.418, 10.227], [1.479, 7.568, 10.305], [9.895, 1.526, 6.146], [3.212, 4.236, 11.893], [2.95, 8.216, 5.424], [1.361, 7.387, 11.903], [3.954, 6.67, 8.849], [8.307, 1.623, 12.098], [9.255, 1.001, 13.279], [7.539, 0.433, 5.378], [5.524, 9.154, 5.349], [1.362, 5.496, 13.822], [8.316, 4.594, 7.79], [6.914, 4.362, 14.671], [4.426, 3.384, 8.672], [10.422, 1.977, 13.844], [7.315, 4.269, 9.068], [4.768, 7.257, 12.445], [0.412, 2.685, 6.689], [1.203, 8.597, 7.336], [1.874, 0.763, 8.314], [1.94, 2.366, 6.273], [7.591, 5.274, 10.392], [8.461, 5.049, 11.821], [10.326, 4.081, 6.124], [7.068, 9.426, 5.82], [8.041, 10.284, 8.419], [0.317, 2.795, 8.318], [5.507, 8.481, 9.768], [4.925, 8.741, 12.987], [9.375, 7.399, 7.37], [2.1, 6.208, 6.919], [9.219, 7.242, 5.752], [4.06, 9.236, 6.079], [2.875, 1.327, 7.124], [0.148, 7.734, 14.201], [3.12, 4.274, 8.344], [8.546, 5.795, 5.427], [8.905, 2.397, 10.81], [8.005, 4.4, 15.908], [1.636, 7.568, 6.146], [9.525, 6.224, 12.339], [5.764, 4.244, 8.319], [7.74, 2.841, 9.767], [3.383, 2.764, 11.336], [8.265, 1.59, 6.255], [4.118, 8.233, 9.078], [0.487, 6.587, 13.083], [4.533, 2.839, 10.181], [7.484, 10.204, 9.919], [0.289, 7.352, 5.219], [3.415, 0.221, 6.08], [9.456, 3.809, 11.427], [2.761, 8.577, 9.986], [9.588, 9.929, 8.083], [7.518, 4.789, 13.148], [3.576, 1.659, 12.474], [10.001, 10.188, 12.666], [7.849, 1.303, 7.834], [10.303, 8.498, 8.133], [2.657, 5.803, 8.393], [1.576, 6.131, 9.549], [7.112, 9.356, 7.452], [8.732, 4.411, 6.246], [4.313, 8.902, 7.63], [8.168, 8.371, 5.218], [0.984, 1.757, 9.35], [5.605, 9.811, 11.922], [0.121, 8.226, 9.701], [4.19, 2.051, 7.77], [7.878, 3.098, 5.753], [4.29, 10.138, 18.343], [6.245, 2.893, 14.63], [1.839, 0.311, 14.966], [2.247, 5.96, 18.053], [0.771, 4.209, 23.781], [7.154, 9.479, 16.621], [4.272, 4.209, 23.781], [0.772, 9.458, 23.782], [9.524, 1.8, 21.772], [2.854, 8.804, 18.812], [6.043, 0.836, 18.108], [7.772, 9.457, 23.781], [7.769, 9.829, 18.428], [0.74, 4.557, 18.362], [6.181, 7.053, 19.648], [4.274, 9.458, 23.781], [2.407, 7.082, 19.682], [6.023, 9.775, 21.962], [6.021, 1.802, 21.772], [9.524, 9.774, 21.961], [7.841, 5.806, 20.022], [7.801, 8.357, 19.876], [2.807, 8.999, 15.507], [2.522, 8.307, 23.352], [4.269, 7.018, 23.719], [8.143, 7.278, 15.392], [9.523, 3.058, 23.354], [4.078, 3.183, 19.361], [4.273, 5.643, 22.251], [7.775, 4.208, 23.782], [7.775, 7.016, 23.722], [4.274, 1.768, 23.728], [9.472, 7.178, 19.647], [2.522, 4.527, 21.963], [4.243, 0.7, 20.11], [5.967, 8.866, 14.249], [9.523, 4.522, 21.959], [6.023, 3.057, 23.355], [9.523, 8.307, 23.353], [7.818, 0.68, 20.07], [0.773, 7.016, 23.726], [4.274, 0.396, 22.256], [2.517, 7.053, 21.768], [4.297, 6.212, 19.997], [0.773, 1.767, 23.727], [1.941, 3.517, 17.121], [7.849, 4.512, 17.913], [0.806, 9.727, 18.514], [2.524, 1.805, 21.773], [5.633, 8.708, 18.669], [9.505, 1.978, 19.597], [2.523, 3.059, 23.356], [9.471, 8.567, 18.054], [0.84, 3.135, 19.793], [5.996, 2.245, 19.527], [6.024, 4.525, 21.963], [6.024, 7.051, 21.77], [2.505, 1.982, 19.687], [3.82, 7.267, 15.749], [0.75, 0.599, 20.15], [0.708, 5.803, 20.121], [7.774, 0.393, 22.254], [0.772, 5.644, 22.252], [7.554, 8.088, 11.437], [6.378, 6.155, 17.824], [7.773, 1.766, 23.724], [0.774, 0.395, 22.255], [1.15, 8.81, 16.693], [7.775, 5.642, 22.252], [9.526, 7.05, 21.77], [6.023, 8.308, 23.351], [2.524, 9.779, 21.964], [0.591, 1.853, 16.016], [6.179, 0.727, 15.275], [3.702, 5.624, 13.513], [0.679, 8.302, 19.916], [5.701, 5.416, 15.083], [4.246, 10.046, 16.348], [4.202, 4.752, 17.373], [1.998, 2.188, 10.533], [8.304, 0.422, 14.456], [1.789, 0.294, 12.67], [9.991, 7.381, 16.257], [2.328, 0.752, 18.082], [3.439, 9.221, 13.53], [6.112, 3.501, 17.852], [9.647, 3.298, 17.872], [9.642, 0.583, 18.066], [8.417, 8.524, 13.423], [6.125, 7.563, 16.01], [9.677, 5.923, 17.923], [7.828, 3.178, 19.629]]}, "structure_after_r2SCAN": {"cell_angstrom": [10.5, 10.5, 29.0], "elements": "Si O Si O O O O O O Si O O O O Si Si O Si O Si O O O O Si O Si Si O O Si O O Si Si Si O O O Si O Si O O O Si Si Si Si O O O O O O O O O O O Si Si O O Si O O Si O O O O Hf O O O O O O O O O O O Hf Hf Hf O Hf O O O O O Hf Hf O O Hf O Hf O O O Hf O O O O Hf Hf O O Hf O O O O Hf Hf O O Hf Hf O O Hf O O Hf O O O Hf Hf O O O Hf O Hf O Hf O Pm Pm Pm O O O Pm O O Pm Lu O O O O O Pm Lu O O", "tags": "11101010110010101110000110000110000010011010110111100110111000100001110011112122211211121222111221212222121122212221211121121112211112211221222211111111111111111111", "positions_angstrom": [[6.552, 9.153, 10.707], [10.073, 1.405, 10.179], [1.495, 7.564, 10.267], [9.895, 1.526, 6.146], [3.012, 4.453, 11.667], [2.95, 8.216, 5.424], [1.429, 7.274, 11.854], [3.954, 6.67, 8.849], [8.296, 1.655, 12.072], [9.284, 1.011, 13.193], [7.539, 0.433, 5.378], [5.524, 9.154, 5.349], [1.292, 5.629, 13.938], [8.316, 4.594, 7.79], [6.836, 4.186, 14.484], [4.426, 3.384, 8.672], [10.448, 1.994, 13.764], [7.303, 4.278, 9.043], [4.678, 7.303, 12.358], [0.412, 2.685, 6.689], [1.203, 8.597, 7.336], [1.874, 0.763, 8.314], [1.94, 2.366, 6.273], [7.586, 5.297, 10.344], [8.452, 5.034, 11.749], [10.326, 4.081, 6.124], [7.068, 9.426, 5.82], [8.041, 10.284, 8.419], [0.317, 2.795, 8.318], [5.56, 8.428, 9.701], [4.871, 8.809, 12.816], [9.375, 7.399, 7.37], [2.1, 6.208, 6.919], [9.219, 7.242, 5.752], [4.06, 9.236, 6.079], [2.875, 1.327, 7.124], [0.113, 7.876, 13.992], [3.12, 4.274, 8.344], [8.546, 5.795, 5.427], [8.884, 2.405, 10.759], [7.919, 4.375, 15.711], [1.636, 7.568, 6.146], [9.496, 6.216, 12.299], [5.764, 4.244, 8.319], [7.695, 2.848, 9.751], [3.261, 2.929, 11.31], [8.265, 1.59, 6.255], [4.134, 8.226, 9.067], [0.45, 6.616, 13.006], [4.469, 2.876, 10.205], [7.497, 10.224, 9.916], [0.289, 7.352, 5.219], [3.415, 0.221, 6.08], [9.47, 3.816, 11.347], [2.778, 8.574, 9.975], [9.588, 9.929, 8.083], [7.47, 4.68, 13.021], [3.427, 1.987, 12.597], [10.058, 10.243, 12.538], [7.849, 1.303, 7.834], [10.303, 8.498, 8.133], [2.657, 5.803, 8.393], [1.539, 6.139, 9.498], [7.112, 9.356, 7.452], [8.732, 4.411, 6.246], [4.313, 8.902, 7.63], [8.168, 8.371, 5.218], [0.957, 1.737, 9.336], [5.494, 9.883, 11.743], [0.129, 8.243, 9.709], [4.19, 2.051, 7.77], [7.878, 3.098, 5.753], [4.322, 10.042, 18.084], [6.291, 2.682, 14.51], [1.757, 0.223, 14.912], [2.336, 5.803, 17.796], [0.809, 4.083, 23.496], [7.108, 9.262, 16.433], [4.31, 4.083, 23.496], [0.81, 9.332, 23.497], [9.562, 1.674, 21.487], [2.939, 8.68, 18.575], [6.083, 0.768, 17.794], [7.81, 9.331, 23.496], [7.758, 9.65, 18.209], [0.788, 4.442, 18.089], [6.196, 6.939, 19.37], [4.311, 9.332, 23.496], [2.462, 6.954, 19.397], [6.061, 9.649, 21.677], [6.059, 1.676, 21.487], [9.561, 9.649, 21.676], [7.862, 5.667, 19.711], [7.858, 8.197, 19.65], [2.788, 8.951, 15.272], [2.559, 8.181, 23.067], [4.307, 6.892, 23.434], [8.157, 7.193, 15.072], [9.561, 2.932, 23.069], [4.065, 3.09, 19.05], [4.311, 5.517, 21.966], [7.812, 4.082, 23.497], [7.813, 6.89, 23.437], [4.312, 1.642, 23.444], [9.524, 7.055, 19.364], [2.56, 4.401, 21.678], [4.292, 0.633, 19.831], [5.974, 8.935, 14.039], [9.561, 4.396, 21.674], [6.061, 2.932, 23.07], [9.561, 8.181, 23.068], [7.884, 0.53, 19.792], [0.81, 6.89, 23.441], [4.312, 0.27, 21.971], [2.555, 6.927, 21.483], [4.336, 6.081, 19.742], [0.811, 1.641, 23.442], [1.978, 3.372, 16.871], [7.861, 4.418, 17.699], [0.845, 9.595, 18.231], [2.562, 1.679, 21.489], [5.696, 8.701, 18.598], [9.536, 1.844, 19.309], [2.56, 2.934, 23.071], [9.478, 8.456, 17.792], [0.859, 3.017, 19.518], [5.993, 2.15, 19.24], [6.062, 4.399, 21.679], [6.061, 6.925, 21.485], [2.526, 1.871, 19.403], [3.834, 7.224, 15.406], [0.776, 0.471, 19.881], [0.752, 5.676, 19.841], [7.812, 0.267, 21.969], [0.81, 5.519, 21.967], [7.488, 8.135, 11.466], [6.336, 6.1, 17.532], [7.81, 1.64, 23.439], [0.812, 0.269, 21.97], [1.213, 8.574, 16.51], [7.813, 5.516, 21.967], [9.564, 6.924, 21.485], [6.06, 8.182, 23.067], [2.562, 9.653, 21.68], [0.548, 1.778, 15.914], [6.236, 0.566, 15.171], [3.6, 5.696, 13.359], [0.726, 8.168, 19.627], [5.521, 5.164, 14.864], [4.258, 9.971, 16.108], [4.236, 4.628, 17.096], [1.941, 2.162, 10.554], [8.368, 0.36, 14.374], [1.792, 0.486, 12.681], [10.005, 7.238, 15.973], [2.352, 0.621, 17.831], [3.389, 9.341, 13.328], [6.109, 3.459, 17.653], [9.667, 3.197, 17.606], [9.748, 0.497, 17.746], [8.484, 8.633, 13.307], [6.137, 7.404, 15.649], [9.72, 5.801, 17.654], [7.853, 3.026, 19.36]]}, "notes_on_the_results": {"known_limit": "Where our DFT code holds a lanthanide's 4f shell in the core, it uses pslibrary's PAW files with an added f projector. That projector was set by agreement with VASP, so a repeat in VASP isn't wholly independent. "}, "run_times": ["melt and quench of 2 cells with the learned potential PET-MAD, 64 runs (164 atoms): 3,929 to 6,379 s each on 4 vCPUs (AMD EPYC).", "r²SCAN relaxation in our DFT code, 128 runs (164 atoms): 197 to 1,053 s each on 16 vCPUs (AMD EPYC, Intel Xeon).", "HSE06 single point in our DFT code, 4 runs (164 atoms): 778 to 956 s each on 16 vCPUs (AMD EPYC, Intel Xeon)."]}